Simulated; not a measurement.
{"formula": "Sc2NiPt2Cu", "space_group": "Ibam", "property": "relaxed structure and formation energy", "method": {"name": "r²SCAN", "program": "our DFT code", "known_error": "On alloys and other crystals with few anions or none in our tests, it missed measured formation enthalpies by 0.05 eV per atom and volumes by 1.5% on average. Its competing phases and elements may have used any of our builds. Put on one zero, their energies agreed within 0.13 meV per atom in nine of ten, but about one magnetic run in fifty ended in another state."}, "notes": ["A learned potential took the relaxation's first steps, and DFT finished it. No distortion of lower symmetry was looked for, except any that an order of spins or orbitals brings, so the crystal may be unstable against one.", "The values with spin–orbit coupling rest on a further run, with no atom moved. All the others leave it out. In our tests on six compounds, our DFT code and VASP differed by 0.01 eV per atom on average in the coupling's effect on the formation energy.", "The hull is built from a list of measured and predicted phases of these elements, in the same method. Most of those were relaxed by a learned potential and then loosely by DFT, which in a few left the potential's cell as it was.", "In our tests the cohesive energies of 22 transition metals missed by 0.4 eV per atom on average, and a compound carries its elements' errors in proportion.", "The states at the Fermi level are averaged over about 0.1 eV.", "The formation energy is relative to hcp Sc (ferromagnetic in r²SCAN, unlike the real metal; the moments lower that metal by about 40 meV per Sc atom), ferromagnetic fcc Ni, fcc Pt and fcc Cu.", "Our list of phases has no other structure of this formula, so none was compared."], "values": {"formation_energy_eV_per_atom": -0.829, "energy_above_hull_meV_per_atom": 59, "cohesive_energy_eV_per_atom": 5.49, "band_gap_eV": 0.0, "states_at_fermi_level_per_eV_per_atom": 0.45, "unenhanced_sommerfeld_coefficient_mJ_per_K2_per_mol_of_atoms": 1.06, "density_g_per_cm3": 10.24, "volume_Å3_per_atom": 16.27, "magnetic_order": "none", "formation_energy_with_spin_orbit_eV_per_atom": -0.812, "band_gap_with_spin_orbit_eV": 0.0, "states_at_fermi_level_with_spin_orbit_per_eV_per_atom": 0.45, "dimensions_of_bonding": 3, "is_polar": false, "nearest_neighbours_Å": {"Ni–Pt": 2.56, "Pt–Cu": 2.59, "Sc–Pt": 2.73}, "neighbours": {"Sc": "5 Pt (1 at 2.73 and 4 at 2.74 Å), 2 Cu at 3.01 Å, 2 Ni at 3.03 Å and 4 Sc at 3.42 Å", "Ni": "4 Pt at 2.56 Å, 2 Cu at 2.67 Å, 2 Ni at 2.67 Å and 4 Sc at 3.03 Å [cuboctahedron]", "Pt": "2 Ni at 2.56 Å, 2 Cu at 2.59 Å and 5 Sc (1 at 2.73 and 4 at 2.74 Å)", "Cu": "4 Pt at 2.59 Å, 2 Ni at 2.67 Å, 2 Cu at 2.67 Å and 4 Sc at 3.01 Å [cuboctahedron]"}, "shortest_distances_of_other_pairs_Å": {"Pt–Pt": 3.75}, "lowest_mixture_of_other_formulas": [{"formula": "ScPt", "space_group": "Cmcm", "share_of_atoms": 0.417, "formation_energy_eV_per_atom": -1.32, "structure_is_from": "OQMD"}, {"formula": "Sc3Ni8Cu", "space_group": "R3m", "share_of_atoms": 0.25, "formation_energy_eV_per_atom": -0.396, "structure_is_from": "OQMD"}, {"formula": "ScPt2Cu", "space_group": "P4/mmm", "share_of_atoms": 0.25, "formation_energy_eV_per_atom": -0.954, "structure_is_from": "OQMD"}, {"formula": "Cu", "share_of_atoms": 0.083}], "energy_above_that_mixture_meV_per_atom": 59}, "structure": {"cell": {"a": 5.345, "b": 13.662, "c": 5.348}, "sites": [["Sc", "8j", 0.2453, 0.328, 0], ["Ni", "4a", 0, 0, 0.25], ["Pt", "8j", 0.2458, 0.1281, 0], ["Cu", "4b", 0.5, 0, 0.25]], "relaxed_in": "r²SCAN", "before_relaxation": {"source": "a calculated one from the Alexandria database", "space_group": "Ibam", "cell": {"a": 5.399, "b": 13.717, "c": 5.402}, "sites": [["Sc", "8j", 0.2463, 0.3283, 0], ["Ni", "4a", 0, 0, 0.25], ["Pt", "8j", 0.2465, 0.1295, 0], ["Cu", "4b", 0.5, 0, 0.25]]}}, "notes_on_the_results": {"notes": ["The ScPt in the mixture lies 15 meV per atom below a measured form, which is in space group Pm-3m (COD 1523662).", "No lower state came from starting with parallel or opposed spins."]}, "run_times": {"relaxation_and_ground_state": ["The learned potential PET-OMat, first guess at the structure, which DFT may not use (12 atoms): 10 s on 4 vCPUs (AMD EPYC).", "Our DFT code, r²SCAN single point, 8 runs (12 atoms): from 12 s (160 k-points, light settings) to 47 s (160 k-points, spin-polarised, light settings) on 4 vCPUs (Intel Xeon), summing to 3.2 min.", "Our DFT code, r²SCAN single point, 5 runs: from 17 s (12 atoms, 480 k-points) to 77 s (24 atoms, 128 k-points, spin-polarised, light settings) on 16 vCPUs (Intel Xeon), summing to 3.4 min.", "Our DFT code, r²SCAN relaxation (12 atoms, 200 k-points, 5 steps): 30 s on 16 vCPUs (Intel Xeon).", "Our DFT code, r²SCAN single point with band energies (12 atoms, 240 k-points, bands at 225 k-points): 27 s on 16 vCPUs (Intel Xeon).", "Our DFT code, r²SCAN single point with density of states (12 atoms, 128 k-points, 1,024-point k-mesh for the density of states): 17 s on 16 vCPUs (Intel Xeon).", "Our DFT code, r²SCAN+SOC single point with density of states (12 atoms, 128 k-points, 1,024-point k-mesh for the density of states): 64 s on 16 vCPUs (Intel Xeon).", "Together these used 1.7 vCPU-hours."]}}